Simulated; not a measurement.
{"formula": "Cs2MgGe3Se8", "space_group": "P2_12_12_1", "property": "relaxed structure and ground state", "method": {"name": "PBE0", "program": "dft", "in_general": "The crystal is relaxed with density functional theory in a plane-wave PAW code, using PBE0, a hybrid functional with a quarter of exact exchange, with spin. DFT starts from a learned potential's guess (PET-MAD or PET-OMat) where that lies near the starting structure, and from the starting structure too where the guess goes far. A few collinear magnetic orders are tried wherever a moment survives, and the relaxation keeps the starting symmetry unless such an order lowers it. All this is at 0 K, for perfectly ordered crystals, without zero-point energy, spin–orbit coupling, a Hubbard U or long-range dispersion forces. Here r²SCAN relaxes each crystal first and searches its magnetic orders. PBE0 then relaxes it again on a coarser k-mesh, and its energy is corrected to the usual mesh by the change that r²SCAN shows between the two. In HSE06, where we tested it, that leaves an error of about 2 meV per atom in an insulator, and up to 20 in a metal. Where both functionals give a crystal no moments and a gap of over 0.15 eV, and r²SCAN shows that the coarser mesh displaces its structure, that is corrected in the same way.", "caveats": ["Here k is in the reciprocal axes of the conventional cell. PBE0 is meant for wide gaps. In our tests, those that it put under 5 eV were 0.5 eV too wide on average, though ZnO's and AgCl's were a little too narrow."]}, "values": {"volume_Å3_per_atom": 34.17, "density_g_per_cm3": 3.96, "formation_energy_eV_per_atom": -0.836, "band_gap_eV": 3.34, "least_direct_gap_eV": 3.34, "magnetic_order": "none"}, "structure": {"cell": {"a": 7.768, "b": 13.754, "c": 17.91}, "sites": [["Cs", "4a", 0.2196, 0.2072, 0.3477], ["Cs", "4a", 0.2442, 0.1296, 0.9417], ["Mg", "4a", 0.0181, -0.0037, 0.6484], ["Ge", "4a", 0.0191, 0.5296, 0.3484], ["Ge", "4a", 0.2297, 0.5476, 0.6817], ["Ge", "4a", 0.2417, 0.5476, 0.0205], ["Se", "4a", 0.0036, 0.4173, 0.4521], ["Se", "4a", -0.0008, 0.9248, 0.2597], ["Se", "4a", 0.0056, 0.1144, 0.7599], ["Se", "4a", 0.0132, 0.1036, 0.5292], ["Se", "4a", 0.2089, 0.3823, 0.6408], ["Se", "4a", 0.2273, 0.1255, 0.1494], ["Se", "4a", 0.238, 0.3815, 0.0599], ["Se", "4a", 0.2354, 0.3755, 0.848]], "relaxed_in": "PBE0", "starting_structure": "a measured one from the Crystallography Open Database", "before_relaxation": {"space_group": "P2_12_12_1", "cell": {"a": 7.663, "b": 12.724, "c": 17.772}, "sites": [["Cs", "4a", 0.2306, 0.1874, 0.3483], ["Cs", "4a", 0.2442, 0.1261, 0.9462], ["Mg", "4a", 0.0193, 0.001, 0.6524], ["Ge", "4a", 0.0168, 0.5255, 0.3467], ["Ge", "4a", 0.235, 0.5501, 0.6776], ["Ge", "4a", 0.2399, 0.56, 0.017], ["Se", "4a", 0, 0.4027, 0.4497], ["Se", "4a", 0.0038, 0.9127, 0.2622], ["Se", "4a", 0.0089, 0.1212, 0.7677], ["Se", "4a", 0.0154, 0.1207, 0.5353], ["Se", "4a", 0.221, 0.3694, 0.6402], ["Se", "4a", 0.2285, 0.1313, 0.1501], ["Se", "4a", 0.2341, 0.3796, 0.053], ["Se", "4a", 0.2365, 0.3719, 0.8435]]}}, "measured": ["Measured at an unlisted temperature: a = 7.663 Å, b = 12.724 Å and c = 17.772 Å (Morris et al., Chemistry of Materials, 2013; COD 4001805). The relaxed volume is 10.4% larger. In the measured cell, the relaxed fractional coordinates put every atom within 0.27 Å of its measured place. One Cs atom's nearest Cs in the measured crystal lies at 4.36 Å, and in the relaxed one those two lie 4.94 Å apart. Either the calculation or the measurement may be at fault, since published coordinates are often much less sure than the cell."], "notes_on_the_results": {"notes": ["Relaxed Cs₂MgGe₃Se₈: space group P2_12_12_1, 56 atoms in the primitive cell, 34.17 Å³ per atom, 3.96 g/cm³", "Neighbours: Cs1 has 10 Se at 3.73 to 4.55 Å and 5 Ge at 4.51 to 4.82 Å [2 more Se at 5.16 to 5.27 Å]. Cs2 has 9 Se at 3.72 to 4.06 Å. Mg has 4 Se (2 at 2.58 and 2 at 2.59 Å) [MgSe₄ tetrahedron, angles 100 to 116°]. Ge1, Ge2 and Ge3 have 4 Se at 2.30 to 2.42 Å [GeSe₄ tetrahedron, angles 97 to 118°]. Se1 and Se5 have 2 Ge at 2.38 to 2.42 Å (83 to 103° apart) and 2 Cs at 3.83 to 4.16 Å. Se2 has 2 Ge at 2.37 and 2.42 Å (102° apart) and 3 Cs (1 at 3.89, 1 at 3.94 and 1 at 4.53 Å). Se3 and Se6 have 1 Ge at 2.30 to 2.33 Å, 1 Mg at 2.58 to 2.59 Å and 2 Cs at 3.72 to 3.83 Å. Se4 has 1 Ge at 2.30 Å, 1 Mg at 2.59 Å and 3 Cs (1 at 3.90, 1 at 4.04 and 1 at 4.10 Å). Se7 has 2 Ge at 2.39 and 2.40 Å (83° apart) and 3 Cs (1 at 3.84, 1 at 3.94 and 1 at 4.06 Å). Se8 has 1 Ge at 2.31 Å, 1 Mg at 2.58 Å and 1 Cs at 3.78 Å. The shortest Ge–Ge distance is 3.18 Å and Mg–Ge 3.67 Å.", "Formation energy: −0.836 eV per atom, from bcc Cs (space group Im-3m), hcp Mg (space group P6_3/mmc), Ge (space group Fd-3m) and trigonal Se (space group P3_121).", "Magnetism: no moments.", "r²SCAN had relaxed the crystal to 32.74 Å³ per atom.", "Band gap (PBE0): 3.34 eV, direct, at a point near k = (0, 0.17, 0). On this structure r²SCAN's gap is 2.01 eV, and direct. Here k is in the reciprocal axes of the conventional cell. PBE0 is meant for wide gaps. In our tests, those that it put under 5 eV were 0.5 eV too wide on average, though ZnO's and AgCl's were a little too narrow."]}, "run_times": {"this_calculation": ["The learned potential PET-MAD, first guess at the structure, which DFT may not use (56 atoms): 18 s on 4 vCPUs (AMD EPYC).", "r²SCAN single point, 4 runs (56 atoms): from 46 s (6 k-points, spin-polarised) to 3.0 min (45 k-points) on 16 vCPUs, summing to 5.8 min.", "r²SCAN single point, 2 runs (56 atoms, 2 k-points): 31 s each on 4 vCPUs (AMD EPYC).", "r²SCAN relaxation, 3 runs (56 atoms): from 34 s (2 k-points, 6 steps) to 3.0 min (24 k-points, 7 steps) on 16 vCPUs, summing to 4.5 min.", "PBE0 relaxation (56 atoms, 2 k-points, 7 steps): 2.6 min on 32 vCPUs (Intel Xeon).", "PBE0 single point (56 atoms, 2 k-points): 71 s on 32 vCPUs (Intel Xeon).", "r²SCAN single point with band energies, 3 runs (56 atoms, 6 k-points): from 63 s (bands at 9 k-points) to 2.3 min (bands at 30 k-points) on 16 vCPUs (Intel Xeon), summing to 4.8 min.", "PBE0 single point with band energies (56 atoms, 4 k-points, bands at 3 k-points): 4.2 min on 32 vCPUs (AMD EPYC).", "Together these used 8.4 vCPU-hours."]}}